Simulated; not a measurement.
{"formula": "TlAlThS4", "space_group": "P2_1/m", "property": "orbital make-up of the electronic states", "method": {"name": "r²SCAN+rVV10, with Löwdin's projections of the states", "program": "our DFT code", "known_error": "In our tests on 61 crystals, our DFT code and VASP agreed within 0.05 eV on a centre and 1 point on a share nine times in ten, but another choice of orbitals often changes a share by 10 to 60% of itself, and typically moves a centre by 0.1 eV, or by 0.3 for an early metal's d and 0.7 for a metal's p."}, "notes": ["Our DFT code projects the states on free atoms' orbitals, made orthogonal by Löwdin's method, and our own script averages over energy, so counts and shares are approximate.", "A shell's centre is the mean energy of the middle 80% of its filled states, over all its element's atoms, and its marks are the means around their 10% and 90% points. Its count includes its share of the bonds, so a formally empty shell has one too.", "The shares of the highest filled and the lowest empty state are means over any states that are degenerate with them. Those within 0.3 eV can differ, since a flatter band nearby can outweigh that state.", "In reality the 5f states of Th are much changed by spin–orbit coupling and by correlation, which are left out, so their figures are only a rough guide.", "The rest of the states lies in shells that aren't named, such as most elements' outer s, or in no orbital, as between the atoms. Most metals' empty p shells aren't projected on, so their neighbours' counts and shares take in part of that weight.", "The d shell of Th is wide enough to take in part of the neighbours' states, so its weight in the filled states can be too high.", "The f shell of Th is empty in the free atom, so its count is mixed in from other states, and its weight in the filled states depends much on the projection.", "r²SCAN puts the empty f levels of Th too low, so their share of the lowest empty states can be too high.", "These states are calculated without spin–orbit coupling, which would split Th 5f, Th 6d and Tl 6p.", "The remaining notes are on the crystal's structure and ground state.", "The gap in r²SCAN+rVV10 is typically 20 to 30% too narrow, by our tests."], "structure": {"cell": {"a": 6.574, "b": 6.549, "c": 8.689, "beta": 108.57}, "sites": [["Tl", "2e", 0.2297, 0.25, 0.4361], ["Al", "2e", 0.7178, 0.25, 0.8149], ["Th", "2e", 0.2659, 0.25, 0.9435], ["S", "2e", 0.921, 0.25, 0.6557], ["S", "2e", 0.9284, 0.25, 0.0765], ["S", "4f", 0.4874, 0.5086, 0.7862]], "relaxed_in": "r²SCAN+rVV10", "starting_structure": "a calculated one from the Alexandria database"}, "values": {"filled_shells": {"Tl 6s": {"electrons_per_atom": 1.9, "centre_eV": -3.75, "lower_mark_eV": -5.3, "upper_mark_eV": -0.9}, "Tl 6p": {"electrons_per_atom": 0.8, "centre_eV": null, "lower_mark_eV": null, "upper_mark_eV": -1.1}, "Al 3p": {"electrons_per_atom": 1.6, "centre_eV": null, "lower_mark_eV": null, "upper_mark_eV": -1.9}, "Th 6d": {"electrons_per_atom": 2.2, "centre_eV": null, "lower_mark_eV": null, "upper_mark_eV": -1.3}, "Th 5f": {"electrons_per_atom": 0.6, "centre_eV": -1.56, "lower_mark_eV": -5.0, "upper_mark_eV": -0.6}, "S 3p": {"electrons_per_atom": 4.6, "centre_eV": -2.0, "lower_mark_eV": -4.2, "upper_mark_eV": -0.7}}, "shares_within_0.3_eV_of_the_valence_band_top_percent": {"S 3p": 89, "Th 5f": 3, "Tl 6s": 2, "Th 6d": 2, "the rest": 3}, "shares_within_0.3_eV_of_the_conduction_band_bottom_percent": {"Th 6d": 39, "Th 5f": 30, "Tl 6p": 10, "S 3p": 6, "Al 3p": 3, "the rest": 11}, "shares_of_the_highest_filled_state_percent": {"S 3p": 94, "Th 6d": 3, "the rest": 2}, "shares_of_the_lowest_empty_state_percent": {"Th 6d": 60, "Th 5f": 10, "Tl 6p": 8, "S 3p": 7, "Al 3p": 2, "the rest": 14}}, "ground_state": {"method": "r²SCAN+rVV10", "program": "our DFT code", "energy_above_hull_meV_per_atom": 68, "magnetic_order": "none"}, "notes_on_the_results": {"notes": ["Part of Tl 6p lies far down, among the s bands, which pull its lower mark down to −12.0 eV, and can pull its centre too, which comes out at −3.91 eV, so neither is given as a value.", "Part of Al 3p lies far down, among the s bands, which pull its lower mark down to −12.0 eV, and can pull its centre too, which comes out at −6.25 eV, so neither is given as a value.", "Part of Th 6d lies far down, among the s bands, which pull its lower mark down to −11.9 eV, and can pull its centre too, which comes out at −3.71 eV, so neither is given as a value.", "Energies are from the valence-band top, and states are counted down to −12 eV, or −17 for Tl 6s, Tl 6p, Al 3p, Th 6d and S 3p. A shell may have gaps between its marks, so its centre is a mean and needn't be a level. Weight in a distant band can pull a mark far out, and the centre too."]}, "run_times": {"this_property": ["Our DFT code, r²SCAN+rVV10 single point with density of states (14 atoms, 48 k-points, 567-point k-mesh for the density of states): 39 s on 16 vCPUs (Intel Xeon)."]}}